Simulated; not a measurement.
{"title": "On GaF₃(01-12) at its fivefold site, Sn(acac)₂ hands one acac to one Ga atom, and leaves with one of the surface's halogen atoms", "sort": "barrier of a ligand exchange", "process": "A model of a step in thermal atomic layer etching. Materials and reagents are varied systematically, so this pair needn't be a known or workable etch.", "equation": "F* + Sn(acac)₂ → acac* + SnF(acac)", "notation": "A star marks what is bound to the surface. Each gas is the one written molecule, though some would condense or form dimers, as those of Al and Ga do strongly. acac is acetylacetonate.", "surface": "GaF₃(01-12) at its fivefold site. The reacting atom is one of the top Ga atoms, chosen for its low coordination. It starts with 5 F as neighbours, of which no F is terminal. Only paths that hand the ligand to that atom were searched.", "series": [{"series": "On fluorides and fluorinated surfaces, Sn(acac)₂ hands one acac to a metal atom, and leaves with one of the surface's halogen atoms", "what_changes": "the surface", "here": "GaF₃(01-12) at its fivefold site"}, {"series": "On surfaces of GaF₃, Sn(acac)₂ hands one acac to a metal atom, and leaves with one of the surface's halogen atoms", "what_changes": "the face or the site", "here": "GaF₃(01-12) at its fivefold site"}, {"series": "On the fivefold site of the (01-12) face of a trifluoride of corner-sharing octahedra, Sn(acac)₂ hands one acac to a metal atom, and leaves with one of the surface's halogen atoms", "what_changes": "the compound", "here": "GaF₃"}, {"series": "On GaF₃(01-12) at its fivefold site, a reagent hands one acac to one Ga atom, and leaves with one of the surface's halogen atoms", "what_changes": "the reagent", "here": "Sn(acac)₂"}], "method": {"slab": "The slab was cut from the crystal, at r²SCAN+rVV10's lattice, as a stoichiometric and nonpolar one whose ending the learned potential PET-MAD chose. Both its sides were relaxed in r²SCAN+rVV10 before its lowest atoms were held. For this record DFT relaxed all but the 56 held atoms of the slab's 192 (Ga₄₈F₁₄₄), in a periodic cell of 14.21 by 14.21 Å at 86° (2.01 nm²) that is 30 Å high.", "dft": "Plane-wave PAW DFT in our DFT code, with a cutoff of 570 eV (around which the plane waves fade out), the Γ point alone, Gaussian smearing of 0.02 eV and a dipole correction. Each gas is one molecule in a box, at the same cutoff. Structures were converged on r²SCAN+rVV10's own forces, to 0.03 eV/Å unless a doubt says otherwise, by our optimiser, in which a learned potential only chooses the next point. Each energy is then a single point with a search for lower electronic states, magnetic ones included. The values in HSE06-D3(BJ), rev-vdW-DF2, RPBE and ωB97M-V are such single points on r²SCAN+rVV10's structures, and not those methods' own minima or saddles. RPBE has no dispersion term, so can put a state that dispersion binds, as it does a large adsorbed molecule, far too high. VASP 6.6.1 repeated r²SCAN+rVV10's single points, with its own PAW datasets and a cutoff of 600 eV.", "search": "Paths were searched with the potential PET-MAD (PET-MAD-S 1.6, learned from r²SCAN without spin), with D3(BJ) added. From 64 choices of reacting atoms it relaxed 221 poses with the bonds half made, tried to climb from 44 of them to saddles, and drove the bonds from 20 other starts, and found 18 paths, repeats included. The choices were of these sorts: Sn goes to a terminal F that isn't bonded to that Ga atom; Sn goes to a bridging F of the same Ga atom; Sn goes to a bridging F that isn't bonded to that Ga atom. 2 of the lowest paths were then tried in the DFT run that was kept. The record gives one that runs downhill from the gas if there is one, and otherwise the lowest, preferring those without side reactions. Each saddle has a negative curvature in DFT, and was followed down on both sides. A lower path, or another reaction altogether, may exist. Any barrier between the gas and the path's start wasn't searched for in DFT. Where a path's products lie above its saddle, it was ranked mostly by their energy in the potential.", "zero_point_terms": "They are harmonic, from the vibrations of 19 atoms at and around the reacting bonds, with all the others held. None is given for a value whose free molecule isn't wholly among those atoms.", "warnings": "The optimiser's points go through the program's interface for dynamics, which can warn of a trajectory's energy whenever the search jumps to an unrelated structure. A real change of electronic state at a given structure shows against its single point, and is then listed as a doubt."}, "known_errors": ["This sort missed our check against the temperatures at which chlorosilanes begin to exchange Cl for F on fluoride powders, which tests only an order. Over 14 cases, the path's highest point over the free reagent in r²SCAN+rVV10 put 16 of 22 like pairs (73%) in the measured order, where the mark was 75% and chance gives 50%. No other reagent or sort of surface was tested. Si(CH₃)₄, which doesn't react, lay above SiCl₄ on 5 of the 5 fluorides that have both values, where the mark was 5 of 6. No single step's measured barrier was found.", "A search with twice the effort and another seed led DFT to a highest saddle or a product over 0.1 eV lower in 8 of 28 repeated cases (by up to 1.19 eV), and to another sort of outcome in 3. On bare oxides alone, it found a lower one in 4 of 7. A finer k-mesh changed 14 cases' energies by 0.003 eV on average (0.4% of their mean size), and by at most 0.01.", "Molecules and crystals passed our check of the changes between like cases, against measured or tabulated enthalpies, which include the vibrations that these energies lack. r²SCAN+rVV10's mean errors, with their shares of the enthalpies' mean size, were 0.17 eV (5%) for 19 sublimations of halides, 0.10 eV (9%) for 13 gaseous dimers and adducts, 0.31 eV (33%) for 9 gas reactions that each exchange two to four F for Cl (half of it from InF₃ alone) and 0.33 eV (35%) for 4 reactions that form gaseous acetylacetonates. In the first two groups its values mostly lie above the enthalpies. On r²SCAN+rVV10's structures the four shares were 4, 8, 50 and 52% in HSE06-D3(BJ); 11, 10, 39 and 46% in rev-vdW-DF2; 43, 42, 41 and 53% in RPBE; 4, 5, 35 and 24% in ωB97M-V.", "Energies are electronic ones, extrapolated to no smearing, with no zero-point, thermal or entropy terms and no spin–orbit coupling. They hold for this slab and coverage, and the slab's size wasn't varied for this case.", "No deeper bound state was searched for in this case."], "doubts": ["Some of these results are doubtful; see the notes after them."], "reacting_bonds": {"site_and_mechanism": "Sn goes to a terminal F that isn't bonded to that Ga atom", "bonds_to_form": ["O200–Ga44", "Sn193–F182"], "bonds_to_break": ["Sn193–O194", "Sn193–O200"], "bonds_free_to_break_or_stay": ["F182–Ga46"]}, "outcome": "One saddle was found on the path. The step's largest rise is from the adsorbed complex to the products apart.", "values": [{"quantity": "barrier, for a later part of the step", "definition": "The energy of the saddle less that of the adsorbed complex. The path itself starts 1.00 eV above the latter, and no barrier between those two was calculated.", "eV": {"r²SCAN+rVV10": 1.34, "HSE06-D3(BJ)": 1.25, "rev-vdW-DF2": 1.06, "RPBE": 1.03, "ωB97M-V": 1.24, "r²SCAN+rVV10 in VASP": 1.34}, "agreement": "The slab's 4 methods with dispersion span 0.28 eV, or 21% of r²SCAN+rVV10's value.", "zero_point_term_to_add_eV": {"r²SCAN+rVV10": -0.01}}, {"quantity": "saddle's energy from the gas, for a later part of the step", "definition": "The energy of the saddle less that of the reactants apart. It's negative where the saddle lies below the gas's level.", "eV": {"r²SCAN+rVV10": -1.74, "HSE06-D3(BJ)": -1.54, "rev-vdW-DF2": -1.33, "RPBE": 0.43, "ωB97M-V": -1.71, "r²SCAN+rVV10 in VASP": -1.76}, "agreement": "The slab's 4 methods with dispersion agree on the sign, and span 0.41 eV, or 24% of r²SCAN+rVV10's value. RPBE, without dispersion, has the opposite sign to r²SCAN+rVV10."}, {"quantity": "reverse barrier, for a part of the step", "definition": "The energy of the saddle less that of the path's end.", "eV": {"r²SCAN+rVV10": 0.78, "HSE06-D3(BJ)": 0.7, "rev-vdW-DF2": 0.71, "RPBE": 0.44, "ωB97M-V": 0.79, "r²SCAN+rVV10 in VASP": 0.81}, "agreement": "The slab's 4 methods with dispersion span 0.09 eV, or 12% of r²SCAN+rVV10's value.", "zero_point_term_to_add_eV": {"r²SCAN+rVV10": -0.02}}, {"quantity": "largest rise", "definition": "Each method's own largest rise from one state to a later one, between the reactants and the products, among the states that it calculated. In r²SCAN+rVV10 it's from the adsorbed complex to the products apart.", "eV": {"r²SCAN+rVV10": 1.62, "HSE06-D3(BJ)": 1.4, "rev-vdW-DF2": 1.11, "RPBE": 1.03, "ωB97M-V": 1.48, "r²SCAN+rVV10 in VASP": 1.61}, "agreement": "The slab's 4 methods with dispersion span 0.51 eV, or 31% of r²SCAN+rVV10's value."}, {"quantity": "adsorption energy", "definition": "The energy of the adsorbed complex less that of the reactants apart. It's negative where the gas binds. That state is a chemically bound adduct, with Sn193–F184 formed. Only places near the reacting sites were searched.", "eV": {"r²SCAN+rVV10": -3.08, "HSE06-D3(BJ)": -2.79, "rev-vdW-DF2": -2.39, "RPBE": -0.6, "ωB97M-V": -2.95, "r²SCAN+rVV10 in VASP": -3.1}, "agreement": "The slab's 4 methods with dispersion agree on the sign, and span 0.69 eV, or 22% of r²SCAN+rVV10's value. RPBE, without dispersion, has the same sign as r²SCAN+rVV10."}, {"quantity": "reaction energy", "definition": "The energy of the products apart less that of the reactants apart. It's negative where the step releases energy. The surface after was relaxed from this path's end, and may not be in its lowest form.", "eV": {"r²SCAN+rVV10": -1.46, "HSE06-D3(BJ)": -1.39, "rev-vdW-DF2": -1.28, "RPBE": -0.74, "ωB97M-V": -1.47, "r²SCAN+rVV10 in VASP": -1.49}, "agreement": "The slab's 4 methods with dispersion agree on the sign, and span 0.19 eV, or 13% of r²SCAN+rVV10's value. RPBE, without dispersion, has the same sign as r²SCAN+rVV10."}, {"quantity": "reaction energy before anything leaves", "definition": "The energy of the path's end less that of the reactants apart.", "eV": {"r²SCAN+rVV10": -2.52, "HSE06-D3(BJ)": -2.24, "rev-vdW-DF2": -2.05, "RPBE": -0.01, "ωB97M-V": -2.5, "r²SCAN+rVV10 in VASP": -2.57}, "agreement": "The slab's 4 methods with dispersion agree on the sign, and span 0.47 eV, or 19% of r²SCAN+rVV10's value."}, {"quantity": "desorption energy of what leaves", "definition": "The energy of the products apart less that of the path's end. It includes the surface's relaxation afterwards, and no barrier to it was searched for.", "eV": {"r²SCAN+rVV10": 1.06, "HSE06-D3(BJ)": 0.85, "rev-vdW-DF2": 0.77, "RPBE": -0.73, "ωB97M-V": 1.03, "r²SCAN+rVV10 in VASP": 1.08}, "agreement": "The slab's 4 methods with dispersion agree on the sign, and span 0.29 eV, or 27% of r²SCAN+rVV10's value. RPBE, without dispersion, has the opposite sign to r²SCAN+rVV10."}], "notes": ["Where two minima follow each other on the path, the saddle between them wasn't located. They can differ in conformation or in bonding.", "The bond Sn193–F182 is already made at the path's start, so the reagent is chemically bound there, and any barrier to that bond's forming is unknown.", "The first search's path had its top at -1.74 eV from the reactants apart in r²SCAN+rVV10, and a saddle at which none of the step's bonds was clearly changing. So the search was repeated from another seed. That gave no path, so this record gives the first.", "No rate is given, since the barrier or the vibrations that were calculated don't support one."], "states": {"about": "All of these are r²SCAN+rVV10's, unless a key names another method. An atom's number is its place in the cell, and a bonded neighbour is any atom within about 1.3 times the sum of the covalent radii, which at a saddle can be a mere contact. Energies count from the surface before the step, with any arriving gas far away. An imaginary wavenumber is from DFT's curvature along a direction that the optimiser's model gave, so its size is a lower limit. Stiff vibrations are the harmonic ones above 1300 cm⁻¹, of the atoms around the reacting bonds alone. A slab's gap and edges are those of the whole thin slab at its k-points, surface states and underside included, so they aren't the material's own. Where a molecule has no bound empty level, its LUMO is a state of its box. The dipole is the whole cell's, and is positive where its positive end is on top.", "in_order": [{"state": "the surface before the step", "is": "a minimum", "lengths_Å": {"F182–Ga46": 1.74}, "bonded_neighbours_Å": {"Ga44": "F173 1.83, F96 1.84, F172 1.84, F171 1.85, F175 1.85", "Ga46": "F182 1.74, F141 1.92, F149 1.94, F171 1.94, F168 1.96, F128 1.96", "F182": "Ga46 1.74"}, "bader_charges_e": {"Ga44": 2.23, "Ga46": 2.22, "F182": -0.72}, "gap_eV": {"r²SCAN+rVV10": 4.49, "HSE06-D3(BJ)": 6.03}, "band_edges_from_the_vacuum_eV": {"r²SCAN+rVV10": {"highest_filled": -10.25, "lowest_empty": -5.76}, "HSE06-D3(BJ)": {"highest_filled": -11.43, "lowest_empty": -5.4}}, "dipole_e_Å": 0.0}, {"state": "the arriving gas", "is": "a molecule of SnC₁₀H₁₄O₄", "lengths_Å": {"Sn193–O194": 2.26, "Sn193–O200": 2.15}, "stiff_vibrations_per_cm": [1402, 1562], "bonded_neighbours_Å": {"Sn193": "O200 2.15, O214 2.15, O194 2.26, O208 2.26", "O194": "C195 1.26, Sn193 2.26", "O200": "C198 1.28, Sn193 2.15"}, "bader_charges_e": {"Sn193": 1.45, "O194": -1.24, "O200": -1.25}, "homo_lumo_gap_eV": {"r²SCAN+rVV10": 3.75, "HSE06-D3(BJ)": 4.62}}, {"state": "the adsorbed complex", "is": "a minimum off the path, the lowest that was found with the gas whole, which may lie at another site", "energy_eV": -3.08, "lengths_Å": {"Sn193–O194": 2.08, "Sn193–O200": 2.1, "O214–Ga44": 1.86, "Sn193–Ga29": 2.64}, "stiff_vibrations_per_cm": [1343, 1511], "bonded_neighbours_Å": {"Ga29": "F78 1.89, F77 1.92, F135 1.92, F116 1.92, F97 1.93, Sn193 2.64", "Ga44": "O214 1.86, F96 1.88, F172 1.89, F171 1.90, F175 1.90, F173 1.95", "Sn193": "O208 2.02, O194 2.08, O200 2.10, F184 2.47, F177 2.54, Ga29 2.64", "O194": "C195 1.29, Sn193 2.08", "O200": "C198 1.29, Sn193 2.10", "O214": "C212 1.27, Ga44 1.86"}, "bader_charges_e": {"Ga29": 1.93, "Ga44": 2.24, "Sn193": 1.74, "O194": -1.22, "O200": -1.23, "O214": -1.27, "sum over the atoms from the gas": 0.59}, "gap_eV": {"r²SCAN+rVV10": 2.45, "HSE06-D3(BJ)": 3.3}, "dipole_e_Å": 2.15, "other_bonds_since_the_reactants": "Ga29–Sn193, Ga44–O214, F177–Sn193 and F184–Sn193 formed, and Sn193–O214 parted"}, {"state": "the path's start", "is": "a minimum", "energy_eV": -2.08, "lengths_Å": {"O200–Ga44": 1.87, "Sn193–F182": 2.34, "Sn193–O194": 2.14, "Sn193–O200": 3.93, "F182–Ga46": 1.78}}, {"state": "the saddle", "is": "a saddle", "energy_eV": -1.74, "lengths_Å": {"O200–Ga44": 1.86, "Sn193–F182": 2.2, "Sn193–O194": 2.35, "Sn193–O200": 4.28, "F182–Ga46": 1.8}, "angles_deg": {"Sn193–O200–Ga44": 139, "O194–Sn193–F182": 68, "O200–Sn193–F182": 30, "Ga46–F182–Sn193": 137}, "imaginary_wavenumber_per_cm": 26, "stiff_vibrations_per_cm": [1368, 1505], "bonded_neighbours_Å": {"Ga44": "O200 1.86, F96 1.90, F172 1.91, F175 1.92, F171 1.93, F173 1.95", "Ga46": "F182 1.80, F171 1.86, F149 1.91, F168 1.93, F128 1.93, F141 1.95", "F182": "Ga46 1.80, Sn193 2.20", "Sn193": "O214 2.11, O208 2.18, O194 2.35, F182 2.20", "O194": "C195 1.27, Sn193 2.35", "O200": "C198 1.30, Ga44 1.86"}, "bader_charges_e": {"Ga44": 2.21, "Ga46": 2.24, "F182": -0.75, "Sn193": 1.52, "O194": -1.26, "O200": -1.25}, "gap_eV": {"r²SCAN+rVV10": 1.82, "HSE06-D3(BJ)": 2.64}, "dipole_e_Å": 1.59}, {"state": "intermediate 1", "is": "a minimum", "energy_eV": -2.52, "lengths_Å": {"O200–Ga44": 1.92, "Sn193–F182": 2.18, "Sn193–O194": 4.1, "Sn193–O200": 4.57, "F182–Ga46": 1.86}, "other_bonds_since_the_reactants": "Ga42–O194 formed"}, {"state": "the path's end", "is": "a minimum", "energy_eV": -2.52, "lengths_Å": {"O200–Ga44": 1.93, "Sn193–F182": 2.18, "Sn193–O194": 4.1, "Sn193–O200": 4.58, "F182–Ga46": 1.86}, "stiff_vibrations_per_cm": [1382, 1514], "bonded_neighbours_Å": {"Ga44": "F172 1.89, F96 1.91, F175 1.91, F171 1.93, F173 1.93, O200 1.93", "Ga46": "F168 1.86, F182 1.86, F171 1.88, F149 1.92, F128 1.97, F141 1.99", "F182": "Ga46 1.86, Sn193 2.18", "Sn193": "O208 2.11, O214 2.13, F182 2.18", "O194": "C195 1.29, Ga42 1.89", "O200": "C198 1.29, Ga44 1.93"}, "bader_charges_e": {"Ga44": 2.21, "Ga46": 2.23, "F182": -0.75, "Sn193": 1.53, "O194": -1.25, "O200": -1.25}, "gap_eV": {"r²SCAN+rVV10": 2.64, "HSE06-D3(BJ)": 3.49}, "dipole_e_Å": 2.16, "other_bonds_since_the_reactants": "Ga42–O194 formed"}, {"state": "the surface after the step", "is": "a minimum", "lengths_Å": {"O200–Ga44": 1.87}, "stiff_vibrations_per_cm": [1393, 1546], "bonded_neighbours_Å": {"Ga44": "O200 1.87, F96 1.88, F172 1.90, F175 1.90, F173 1.91, F171 1.94", "Ga46": "O194 1.84, F171 1.88, F149 1.92, F168 1.95, F141 1.96, F128 1.99", "O194": "C195 1.29, Ga46 1.84", "O200": "C198 1.28, Ga44 1.87"}, "bader_charges_e": {"Ga44": 2.22, "Ga46": 2.22, "O194": -1.26, "O200": -1.26}, "gap_eV": {"r²SCAN+rVV10": 2.55, "HSE06-D3(BJ)": 3.41}, "band_edges_from_the_vacuum_eV": {"r²SCAN+rVV10": {"highest_filled": -7.21, "lowest_empty": -4.66}, "HSE06-D3(BJ)": {"highest_filled": -7.7, "lowest_empty": -4.29}}, "dipole_e_Å": 1.24, "other_bonds_since_the_reactants": "Ga46–O194 formed"}, {"state": "the leaving gas", "is": "a molecule of SnC₅H₇O₂F", "lengths_Å": {"Sn193–F182": 1.96}, "bonded_neighbours_Å": {"F182": "Sn193 1.96", "Sn193": "F182 1.96, O208 2.13, O214 2.13"}, "bader_charges_e": {"F182": -0.76, "Sn193": 1.44}, "homo_lumo_gap_eV": {"r²SCAN+rVV10": 3.84, "HSE06-D3(BJ)": 4.66}}]}, "structures": {"about": "Positions in Å of the reacting groups and the atoms that hold them, with the vacuum along +z. The minima and saddles are r²SCAN+rVV10's. The slab is periodic in its plane, so two bonded atoms may be printed a cell apart.", "the path's start": "Ga42 4.95 11.32 14.66; Ga44 1.23 7.71 15.08; Ga46 4.80 7.75 15.03; F96 -0.60 7.30 15.32; F128 5.08 7.19 13.20; F141 6.65 7.28 15.31; F149 4.34 5.92 15.45; F168 5.34 9.52 14.39; F171 3.02 8.10 14.57; F172 0.88 9.56 15.32; F173 0.76 8.04 13.19; F175 1.55 5.90 14.55; F182 4.79 8.46 16.67; Sn193 4.74 8.65 19.00; O194 3.05 9.70 18.20; C195 1.91 9.90 18.74; C196 1.76 11.14 19.56; C197 0.85 9.00 18.66; C198 0.74 7.86 17.87; C199 -0.40 6.94 18.16; O200 1.58 7.56 16.92; H201 0.73 11.36 19.82; H202 2.18 11.98 19.01; H203 2.35 11.02 20.48; H204 0.00 9.19 19.30; H205 -0.34 6.03 17.59; H206 -1.35 7.45 17.96; H207 -0.39 6.70 19.23; O208 4.36 6.59 18.54; C209 3.58 5.73 19.08; C210 3.61 4.36 18.48; C211 2.71 6.00 20.14; C212 2.62 7.20 20.84; C213 1.63 7.35 21.95; O214 3.36 8.23 20.63; H215 2.79 4.27 17.77; H216 3.47 3.59 19.24; H217 4.56 4.20 17.97; H218 2.07 5.19 20.46; H219 1.04 6.45 22.11; H220 0.96 8.18 21.71; H221 2.15 7.62 22.87", "the saddle": "Ga42 4.89 11.28 14.80; Ga44 1.32 7.81 14.99; Ga46 4.78 7.66 15.00; F96 -0.48 7.32 15.36; F128 5.16 7.18 13.17; F141 6.66 7.26 15.29; F149 4.29 5.85 15.36; F168 5.33 9.48 14.71; F171 3.11 8.14 14.33; F172 0.77 9.63 15.21; F173 0.76 8.08 13.14; F175 1.61 5.97 14.53; F182 4.73 7.83 16.79; Sn193 5.96 8.77 18.35; O194 4.31 10.23 17.53; C195 3.23 10.51 18.14; C196 3.17 11.86 18.79; C197 2.12 9.65 18.35; C198 1.61 8.51 17.73; C199 0.36 7.90 18.28; O200 2.11 7.95 16.66; H201 2.15 12.18 19.00; H202 3.66 12.59 18.14; H203 3.74 11.81 19.72; H204 1.44 10.03 19.11; H205 0.39 6.82 18.14; H206 -0.51 8.27 17.73; H207 0.21 8.15 19.33; O208 6.04 6.62 18.65; C209 5.05 5.89 18.98; C210 5.06 4.46 18.53; C211 3.97 6.35 19.77; C212 3.85 7.63 20.28; C213 2.83 7.93 21.33; O214 4.59 8.64 19.94; H215 4.14 4.24 17.99; H216 5.08 3.79 19.39; H217 5.94 4.28 17.91; H218 3.23 5.62 20.06; H219 2.11 7.12 21.44; H220 2.33 8.87 21.11; H221 3.35 8.06 22.29", "the path's end": "Ga42 4.92 11.14 14.97; Ga44 1.39 7.87 14.91; Ga46 4.80 7.69 14.96; F96 -0.39 7.35 15.40; F128 5.18 7.07 13.13; F141 6.71 7.18 15.19; F149 4.29 5.88 15.34; F168 5.39 9.36 14.39; F171 3.15 8.09 14.17; F172 0.74 9.62 15.22; F173 0.76 8.10 13.11; F175 1.63 6.01 14.55; F182 5.01 7.75 16.81; Sn193 6.57 6.86 18.03; O194 4.88 10.34 16.68; C195 4.14 10.57 17.71; C196 4.52 11.77 18.52; C197 3.03 9.81 18.13; C198 2.22 8.81 17.56; C199 0.93 8.47 18.23; O200 2.48 8.17 16.47; H201 4.23 12.66 17.95; H202 5.60 11.81 18.62; H203 4.03 11.80 19.49; H204 2.61 10.18 19.05; H205 0.77 7.39 18.19; H206 0.11 8.93 17.67; H207 0.88 8.83 19.25; O208 5.23 5.23 18.10; C209 4.12 5.14 18.73; C210 3.33 3.90 18.51; C211 3.61 6.10 19.62; C212 4.28 7.24 20.06; C213 3.67 8.09 21.14; O214 5.44 7.63 19.66; H215 2.42 4.15 17.96; H216 3.01 3.48 19.46; H217 3.89 3.15 17.95; H218 2.65 5.89 20.06; H219 2.61 7.91 21.25; H220 3.87 9.14 20.94; H221 4.17 7.84 22.09"}, "notes_on_the_results": {"doubts": ["The path's start lies 1.00 eV above the adsorbed complex. No path up to it was converged, so a higher saddle may lie there.", "At the path's start Sn193–O200 parted already. No saddle was located for that, and one may lie higher.", "Another proposed path, which might be lower, came to nothing in DFT. The path has a hump, at which no saddle was found.", "At the saddle none of the step's own bonds is clearly forming or breaking: each is either well beyond a bond's length or little changed by the unstable mode, in which H202 moves most. So it's either a very loose saddle or that of another motion on the way, such as a group's turning. Values that rest on it are this path's, and a better path may lie lower.", "In the adsorbed complex one of an acac's two O has largely left its centre for the reacting atom, and values that count from or to this state include that. "]}, "run_times": ["search for a molecule's low forms with the learned potential OrbMol-v2, 2 runs (16 to 29 atoms): 108 to 932 s each on 8 vCPUs (AMD EPYC).", "search for the step's paths with the learned potential PET-MAD and D3(BJ), 2 runs (221 atoms): 10,216 to 19,696 s each on 16 vCPUs (AMD EPYC, Intel Xeon).", "r²SCAN+rVV10 relaxation in our DFT code, with the learned potential PET-MAD choosing the steps, 12 runs (192 to 221 atoms): 59 to 1,256 s each on 16 vCPUs (AMD EPYC, AMD EPYC 9755, Intel Xeon, Intel Xeon 6975P-C).", "r²SCAN+rVV10 single point in our DFT code, with a search for lower electronic states, 16 runs (192 to 221 atoms): 106 to 623 s each on 16 vCPUs (AMD EPYC, AMD EPYC 9755, Intel Xeon).", "r²SCAN+rVV10 relaxation of a molecule in our DFT code, with the learned potential PET-MAD choosing the steps, 2 runs (29 atoms): 73 to 370 s each on 16 vCPUs (AMD EPYC).", "r²SCAN+rVV10 single point of a molecule in our DFT code, with a search for lower electronic states, 2 runs (29 atoms): 47 s each on 16 vCPUs (AMD EPYC).", "r²SCAN+rVV10 search for saddles and their ends in our DFT code, with the learned potential PET-MAD choosing the steps, 4 runs (221 atoms): 1,368 to 19,297 s each on 16 vCPUs (AMD EPYC, Intel Xeon).", "r²SCAN+rVV10 relaxation of a molecule in our DFT code, with the learned potential PET-MAD choosing the steps, 3 runs (16 atoms): 48 to 76 s each on 8 vCPUs (AMD EPYC, AMD EPYC 9755).", "r²SCAN+rVV10 single point of a molecule in our DFT code, with a search for lower electronic states, 4 runs (16 atoms): 53 to 64 s each on 8 vCPUs (AMD EPYC, AMD EPYC 9755).", "rev-vdW-DF2 single point of a molecule in our DFT code, with a search for lower electronic states, 2 runs (29 atoms): 32 to 41 s each on 16 vCPUs (AMD EPYC).", "RPBE single point of a molecule in our DFT code, with a search for lower electronic states, 2 runs (29 atoms): 17 to 22 s each on 16 vCPUs (AMD EPYC, Intel Xeon).", "HSE06-D3(BJ) single point of a molecule in our DFT code, with a search for lower electronic states, 4 runs (16 to 29 atoms): 10 to 19 s each on one H200.", "ωB97M-V single point of a molecule in our DFT code, with a search for lower electronic states, 2 runs (16 to 29 atoms): 19 to 26 s each on one H100.", "rev-vdW-DF2 single point of a molecule in our DFT code, with a search for lower electronic states, 2 runs (16 atoms): 34 to 44 s each on 8 vCPUs (AMD EPYC).", "RPBE single point of a molecule in our DFT code, with a search for lower electronic states, 2 runs (16 atoms): 20 to 27 s each on 8 vCPUs (AMD EPYC).", "rev-vdW-DF2 single point in our DFT code, with a search for lower electronic states, 3 runs (192 to 205 atoms): 71 to 428 s each on 16 vCPUs (AMD EPYC, Intel Xeon, Intel Xeon 6975P-C).", "RPBE single point in our DFT code, with a search for lower electronic states, 3 runs (192 to 205 atoms): 50 to 159 s each on 16 vCPUs (AMD EPYC, Intel Xeon 6975P-C).", "HSE06-D3(BJ) single point in our DFT code, with a search for lower electronic states, 2 runs (192 to 205 atoms): 21 to 30 s each on one H200.", "ωB97M-V single point in our DFT code, with a search for lower electronic states, 2 runs (192 to 205 atoms): 58 to 86 s each on one H200.", "rev-vdW-DF2 single points on 4 structures in our DFT code, with a search for lower electronic states (221 atoms): 627 s on 16 vCPUs (AMD EPYC).", "RPBE single points on 4 structures in our DFT code, with a search for lower electronic states (221 atoms): 482 s on 16 vCPUs (AMD EPYC).", "HSE06-D3(BJ) single points on 4 structures in our DFT code, with a search for lower electronic states (221 atoms): 108 s on one H100.", "ωB97M-V single points on 4 structures in our DFT code, with a search for lower electronic states (221 atoms): 336 s on one H100.", "r²SCAN+rVV10 force constants by finite differences in our DFT code, 9 runs (29 to 221 atoms): 400 to 5,502 s each on 16 vCPUs (AMD EPYC, Intel Xeon, Intel Xeon 6975P-C).", "r²SCAN+rVV10 force constants by finite differences in our DFT code (16 atoms): 155 s on 8 vCPUs (AMD EPYC).", "search for the lowest product with the learned potential PET-MAD and D3(BJ) (221 atoms): 762 s on 16 vCPUs (AMD EPYC).", "HSE06-D3(BJ) single point in our DFT code, with a search for lower electronic states (205 atoms): 47 s on one H100.", "ωB97M-V single point in our DFT code, with a search for lower electronic states (205 atoms): 82 s on one H100.", "search for low forms with the learned potential PET-MAD and D3(BJ) (205 atoms): 2,706 s on 16 vCPUs (AMD EPYC).", "r²SCAN+rVV10 relaxation of a molecule in our DFT code, with the learned potential OrbMol-v2 choosing the steps, 2 runs (16 to 29 atoms): 28 to 823 s each on 16 vCPUs (AMD EPYC).", "ωB97M-V single point of a molecule in our DFT code, with a search for lower electronic states, 2 runs (16 to 29 atoms): 23 to 29 s each on one H200."]}